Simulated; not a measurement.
{"formula": "Y6Rh2Bi", "space_group": "Immm", "property": "orbital make-up of the electronic states", "method": {"name": "r²SCAN, with Löwdin's projections of the states", "program": "our DFT code", "known_error": "In our tests on 61 crystals, our DFT code and VASP agreed within 0.05 eV on a centre and 1 point on a share nine times in ten, but another choice of orbitals often changes a share by 10 to 60% of itself, and typically moves a centre by 0.1 eV, or by 0.3 for an early metal's d and 0.7 for a metal's p."}, "notes": ["Our DFT code projects the states on free atoms' orbitals, made orthogonal by Löwdin's method, and our own script averages over energy, so counts and shares are approximate.", "A shell's centre is the mean energy of the middle 80% of its filled states, over all its element's atoms, and its marks are the means around their 10% and 90% points. Its count includes its share of the bonds, so a formally empty shell has one too.", "Energies are from the Fermi level, and states are counted down to −12 eV, or −17 for Y 4d, Bi 6s and Bi 6p. A shell may have gaps between its marks, so its centre is a mean and needn't be a level. Weight in a distant band can pull a mark far out, and the centre too.", "Densities of states are of both spins, and are converged to about 5%, except beside narrow peaks and in dips. Those at the Fermi level are averaged over about 0.1 eV, so beside a steep edge they take in its tail.", "The rest of the states lies in shells that aren't named, such as most elements' outer s, or in no orbital, as between the atoms. Most metals' empty p shells aren't projected on, so their neighbours' counts and shares take in part of that weight.", "The d shell of Y is wide enough to take in part of the neighbours' states, so its weight in the filled states and at the Fermi level can be too high.", "These states are calculated without spin–orbit coupling, which would split Bi 6p."], "caution": "The crystal's structure or ground state is in some doubt; see the notes after the results.", "structure": {"cell": {"a": 9.46, "b": 9.827, "c": 10.438}, "sites": [["Y", "8l", 0, 0.2923, 0.231], ["Y", "8m", 0.188, 0, 0.1693], ["Y", "8n", 0.2952, 0.3203, 0], ["Rh", "4g", 0, 0.1622, 0], ["Rh", "4i", 0, 0, 0.3655], ["Bi", "2b", 0, 0.5, 0.5], ["Bi", "2d", 0.5, 0, 0.5]], "relaxed_in": "r²SCAN", "starting_structure": "a calculated one from the Alexandria database"}, "values": {"filled_shells": {"Y 4d": {"electrons_per_atom": 2.0, "centre_eV": -1.77, "lower_mark_eV": -3.7, "upper_mark_eV": -0.2}, "Rh 4d": {"electrons_per_atom": 8.4, "centre_eV": -2.71, "lower_mark_eV": -3.5, "upper_mark_eV": -1.7}, "Bi 6s": {"electrons_per_atom": 1.6, "centre_eV": -11.57, "lower_mark_eV": -11.7, "upper_mark_eV": -9.8}, "Bi 6p": {"electrons_per_atom": 3.7, "centre_eV": -3.28, "lower_mark_eV": -4.4, "upper_mark_eV": -1.7}}, "states_at_the_fermi_level_per_eV_per_atom": 0.72, "mean_states_per_eV_per_atom_in_ranges_from_the_fermi_level": {"−1.5 to 0 eV": 0.67, "−0.3 to 0 eV": 0.85, "0 to 0.3 eV": 0.64, "0 to 1.5 eV": 1.18}, "shares_at_the_fermi_level_percent": {"Y 4d": 74, "Rh 4d": 7, "Bi 6p": 2, "Bi 6s": 1, "the rest": 16}, "states_at_the_fermi_level_per_eV_per_atom_of_its_element": {"Y 4d": 0.8, "Rh 4d": 0.24, "Bi 6s": 0.038, "Bi 6p": 0.12}}, "ground_state": {"method": "r²SCAN", "program": "our DFT code", "energy_above_hull_meV_per_atom": 66, "magnetic_order": "ferromagnetic", "kind_of_order_is_decided_in_this_method": false}, "notes_on_the_results": {"notes": ["Within 1.5 eV of the Fermi level the density of states, per eV and atom and averaged over about 0.1 eV, is highest (1.80) at +1.00 eV. Within 1.5 eV of the Fermi level it is lowest (0.46) at the lower end of that range.", "The remaining notes are on the crystal's structure and ground state.", "DFT often gives a metal weak moments that the real one lacks, so this one's may not be real."]}, "run_times": {"this_property": ["Our DFT code, r²SCAN single point with density of states (18 atoms, 5×5×5 k-mesh, 10×10×10 k-mesh for the density of states, spin-polarised): 3.1 min on 16 vCPUs (Intel Xeon)."]}}